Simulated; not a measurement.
{"formula": "La3Co2In4", "space_group": "P-6", "property": "magnetic ground state among collinear orders", "method": {"name": "r²SCAN", "program": "dft", "known_error": "On metals of V to Ni other than oxides and halides in our tests, it told rightly whether a magnet has a net moment or is an antiferromagnet in 82 of 96, made strong magnets' net moments 14% too large on average, and gave moments to 13 of 22 that have no magnetic order. Its competing phases and elements may have used any of our builds. Put on one zero, their energies agreed within 0.13 meV per atom in nine of ten, but about one magnetic run in fifty ended in another state."}, "notes": ["The moments are spins alone, and a site's is that within a sphere whose radius is about 0.4 of its atom's shortest bond.", "A label such as Co1 counts that element's sites, in the structure's order.", "r²SCAN puts the magnetic metals Cr, Fe and Co too low in energy beside many of their compounds, so one that has been made can seem unstable, most of all where that element is among its competing phases.", "Plain r²SCAN's moments in the antiferromagnetic metals that we tested were about right where the measured ones are large, but 1 to 2 μB too high where those are about 2 μB or less. Plain r²SCAN also gives moments, small or large, to many metals that have no magnetic order."], "caution": "Some of these results are doubtful; see the notes after them.", "values": {"magnetic_order": "antiferromagnetic", "kind_of_order_is_decided_in_this_method": true, "net_moment_μB_per_formula_unit": 0.0, "site_moments_μB": {"La": [0.11, -0.11], "Co1": [1.81, -1.81], "Co2": [1.16, -1.16]}, "list_of_orders": [{"order": "the ground state's order (spins opposed in none of the Co1–Co1 pairs at 3.91 Å and 2/3 of the Co1–Co2 pairs at 5.02 Å)", "energy_meV_per_magnetic_atom": -55}, {"order": "spins opposed in all of the Co1–Co1 pairs at 3.91 Å and half of the Co1–Co2 pairs at 5.02 Å", "energy_meV_per_magnetic_atom": -27}, {"order": "parallel spins (1.5 μB on only half of the Co)", "energy_meV_per_magnetic_atom": 0}]}, "structure": {"cell": {"a": 8.066, "c": 3.951}, "sites": [["La", "3j", 0.0315, 0.427, 0], ["Co", "1a", 0, 0, 0], ["Co", "1d", "1/3", "2/3", 0.5], ["In", "1f", "2/3", "1/3", 0.5], ["In", "3k", 0.2428, 0.2444, 0.5]], "relaxed_in": "r²SCAN", "starting_structure": "a guess, made by putting other elements into another crystal's structure, and relaxing or resizing it with learned potentials"}, "ground_state": {"method": "r²SCAN", "program": "dft", "energy_above_hull_meV_per_atom": 144}, "notes_on_the_results": {"notes": ["By their coarse meshes of k-points, the list's energies can be several meV off.", "Spins are parallel out to 3.95 Å, and opposed in 2/3 of the Co1–Co2 pairs at 5.06 Å. The spins form alternating (110) layers, 4.0 Å apart.", "This is the lowest state found from six collinear starts. The list's distances and energies, per Co, are from rougher runs with fewer k-points, on the structure relaxed from parallel spins. With the two compared states relaxed and with the full k-points, this state lies 83 meV per Co below parallel spins. The list leaves out further states, from +30 up.", "In its magnetic order, a distortion shifts atoms by up to 0.02 Å, which is averaged out in the structure that is given."]}}